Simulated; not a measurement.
{"formula": "SrGeN2", "space_group": "I-42d", "property": "electric field gradients and quadrupole couplings", "method": {"name": "r²SCAN", "program": "dft", "known_error": "In our tests on 74 crystals, 83 quadrupole couplings of various elements lay typically 10% from the measured ones, and within 25% four times in five, though small ones can be far off."}, "notes": ["The gradients are for atoms at rest. Vzz is the tensor's principal value of largest size. A coupling is the size of eQVzz/h, for the isotope's tabulated quadrupole moment Q (Stone, IAEA, INDC(NDS)-0833, 2021).", "The remaining notes are on the crystal's structure and ground state.", "The gap in r²SCAN is typically 20 to 30% too narrow, by our tests."], "values": {"sites": {"Sr": {"Vzz_1e21_V_per_m2": 8.76, "asymmetry": 0.0, "isotope": "87Sr", "quadrupole_coupling_size_MHz": 64.6, "highest_NQR_line_MHz": 10.8}, "Ge": {"Vzz_1e21_V_per_m2": 4.67, "asymmetry": 0.0, "isotope": "73Ge", "quadrupole_coupling_size_MHz": 22.1, "highest_NQR_line_MHz": 3.69}, "N": {"Vzz_1e21_V_per_m2": 4.67, "asymmetry": 0.14, "Vzz_axis": "at 28° to its shortest bond (to Ge)", "isotope": "14N", "quadrupole_coupling_size_MHz": 2.31, "highest_NQR_line_MHz": 1.81}}}, "structure": {"cell": {"a": 5.646, "c": 7.19}, "sites": [["Sr", "4a", 0, 0, 0], ["Ge", "4b", 0, 0, 0.5], ["N", "8d", 0.3499, 0.25, 0.125]], "relaxed_in": "r²SCAN", "starting_structure": "a calculated one from the Open Quantum Materials Database"}, "ground_state": {"method": "r²SCAN", "program": "dft", "energy_above_hull_meV_per_atom": 23, "magnetic_order": "none"}, "notes_on_the_results": {"notes": ["Among the atoms of N, Vzz lies along 4 different directions.", "By Löwdin's projections, N's p orbital along the axis of Vzz holds 1.30 electrons, and the two across it 1.53 each on average. These counts move charge from anions to cations, so they compare only between sites with like neighbours, and to about 0.03 electron. In our tests such counts followed large changes of a gradient, but not always those of about 10%.", "The remaining notes are on the crystal's structure and ground state.", "The crystal lies 23 meV per atom above another structure of this formula, one from Alexandria in space group C2/c."]}, "run_times": {"this_property": ["r²SCAN single point with electric field gradients (8 atoms, 7×7×7 k-mesh): 7 s on 4 vCPUs (AMD EPYC).", "r²SCAN single point (8 atoms, 7×7×7 k-mesh): 10 s on 4 vCPUs (AMD EPYC).", "Together these used 68 vCPU-seconds."]}}